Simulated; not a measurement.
{"formula": "C17H17N3OS", "space_group": "P-1", "property": "orbital make-up of the electronic states", "method": {"name": "r²SCAN+rVV10, with Löwdin's projections of the states", "program": "our DFT code", "known_error": "In our tests on 61 crystals, our DFT code and VASP agreed within 0.05 eV on a centre and 1 point on a share nine times in ten, but another choice of orbitals often changes a share by 10 to 60% of itself, and typically moves a centre by 0.1 eV, or by 0.3 for an early metal's d and 0.7 for a metal's p."}, "notes": ["Our DFT code projects the states on free atoms' orbitals, made orthogonal by Löwdin's method, and our own script averages over energy, so counts and shares are approximate.", "A shell's centre is the mean energy of the middle 80% of its filled states, over all its element's atoms, and its marks are the means around their 10% and 90% points. Its count includes its share of the bonds, so a formally empty shell has one too.", "Energies are from the valence-band top, and states are counted down to −12 eV. A shell may have gaps between its marks, so its centre is a mean and needn't be a level. Weight in a distant band can pull a mark far out, and the centre too.", "The shares of the highest filled and the lowest empty state are means over any states that are degenerate with them. Those within 0.3 eV can differ, since a flatter band nearby can outweigh that state.", "The rest of the states lies in shells that aren't named, such as most elements' outer s, or in no orbital, as between the atoms.", "The remaining notes are on the crystal's structure and ground state.", "In a crystal of molecules, the gap in r²SCAN+rVV10 was typically 35 to 45% narrower than by G₀W₀ in our tests."], "caution": "Some of these results are doubtful; see the notes after them.", "values": {"filled_shells": {"C 2p": {"electrons_per_atom": 2.8, "centre_eV": -5.7, "lower_mark_eV": -9.6, "upper_mark_eV": -1.9}, "H 1s": {"electrons_per_atom": 0.7, "centre_eV": -6.31, "lower_mark_eV": -9.8, "upper_mark_eV": -3.9}, "O 2p": {"electrons_per_atom": 4.7, "centre_eV": -3.79, "lower_mark_eV": -7.1, "upper_mark_eV": -0.9}, "N 2p": {"electrons_per_atom": 3.1, "centre_eV": -5.49, "lower_mark_eV": -10.5, "upper_mark_eV": -0.9}, "S 3p": {"electrons_per_atom": 3.8, "centre_eV": -3.95, "lower_mark_eV": -8.3, "upper_mark_eV": -1.7}}, "shares_within_0.3_eV_of_the_valence_band_top_percent": {"C 2p": 58, "N 2p": 23, "O 2p": 13, "H 1s": 3, "S 3p": 1, "the rest": 2}, "shares_within_0.3_eV_of_the_conduction_band_bottom_percent": {"C 2p": 62, "N 2p": 20, "S 3p": 9, "H 1s": 4, "O 2p": 2, "the rest": 4}, "shares_of_the_highest_filled_state_percent": {"C 2p": 46, "N 2p": 31, "O 2p": 17, "H 1s": 3, "the rest": 2}, "shares_of_the_lowest_empty_state_percent": {"C 2p": 62, "N 2p": 18, "S 3p": 9, "H 1s": 4, "O 2p": 1, "the rest": 5}}, "structure": {"cell": {"a": 6.882, "b": 8.428, "c": 13.397, "alpha": 104.53, "beta": 95.65, "gamma": 102.15}, "sites": [["C", "2i", -0.0039, 0.3684, 0.0879], ["C", "2i", 0.0293, 0.8011, 0.9152], ["C", "2i", 0.0982, 0.1536, 0.154], ["C", "2i", 0.1451, 0.4924, 0.1603], ["C", "2i", 0.1736, 0.3355, 0.4821], ["C", "2i", 0.1937, 0.1215, 0.713], ["C", "2i", 0.2229, 0.2125, 0.8194], ["C", "2i", 0.2468, 0.2759, 0.2276], ["C", "2i", 0.268, 0.4455, 0.2312], ["C", "2i", 0.2933, 0.5386, 0.7071], ["C", "2i", 0.3379, 0.6932, 0.3851], ["C", "2i", 0.3365, 0.0309, 0.6896], ["C", "2i", 0.3499, 0.9276, 0.5891], ["C", "2i", 0.3682, 0.3508, 0.5457], ["C", "2i", 0.3863, 0.192, 0.8779], ["C", "2i", 0.4632, 0.2716, 0.9912], ["C", "2i", 0.4865, 0.7394, 0.4776], ["H", "2i", 0.1004, 0.5953, 0.9668], ["H", "2i", 0.0711, 0.1217, 0.6557], ["H", "2i", 0.0797, 0.0222, 0.1524], ["H", "2i", 0.0494, 0.3083, 0.5251], ["H", "2i", 0.1462, 0.8977, 0.9715], ["H", "2i", 0.1263, 0.2907, 0.853], ["H", "2i", 0.1675, 0.6249, 0.1642], ["H", "2i", 0.151, 0.2335, 0.4106], ["H", "2i", 0.1685, 0.4527, 0.4618], ["H", "2i", 0.298, 0.6632, 0.6959], ["H", "2i", 0.1393, 0.4607, 0.6872], ["H", "2i", 0.2373, 0.925, 0.5249], ["H", "2i", 0.3422, 0.2402, 0.2832], ["H", "2i", 0.3444, 0.3144, 0.0303], ["H", "2i", 0.3481, 0.5531, 0.7886], ["H", "2i", 0.4111, 0.6178, -0.0035], ["H", "2i", 0.5158, 0.185, 0.0297], ["O", "2i", 0.177, 0.7321, 0.3681], ["N", "2i", 0.4053, 0.5751, 0.3099], ["N", "2i", 0.4223, 0.4554, 0.6434], ["N", "2i", 0.4859, 0.8426, 0.5749], ["S", "2i", 0.4941, 0.9413, 0.1989]], "relaxed_in": "r²SCAN+rVV10", "starting_structure": "a measured one from the Crystallography Open Database"}, "ground_state": {"method": "r²SCAN+rVV10", "program": "our DFT code", "energy_above_hull_meV_per_atom": 219, "magnetic_order": "none"}, "notes_on_the_results": {"notes": ["What a shell has below the lowest energy that is counted, as in the 2s bands of N, O and F, is left out, so its count can be short. That limit may run through a band here, so the marks and centres of N 2p may depend on it.", "The remaining notes are on the crystal's structure and ground state.", "Its volume ends 9% smaller than in the measured structure from which it began. The calculation leaves out thermal and zero-point expansion."]}, "run_times": {"this_property": ["Our DFT code, r²SCAN+rVV10 single point with density of states (78 atoms, 48 k-points, 315-point k-mesh for the density of states): 6.7 min on 16 vCPUs (Intel Xeon)."]}}